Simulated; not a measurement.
{"formula": "Na3GaF6", "space_group": "P2_1/c", "property": "electric field gradients and quadrupole couplings", "method": {"name": "r²SCAN", "program": "dft", "known_error": "In our tests on 74 crystals, 83 quadrupole couplings of various elements lay typically 10% from the measured ones, and within 25% four times in five, though small ones can be far off."}, "notes": ["The gradients are for atoms at rest. Vzz is the tensor's principal value of largest size. A coupling is the size of eQVzz/h, for the isotope's tabulated quadrupole moment Q (Stone, IAEA, INDC(NDS)-0833, 2021). A site's number counts its element's sites in the structure's order.", "The remaining notes are on the crystal's structure and ground state.", "The gap of a halide in r²SCAN is typically 25 to 35% too narrow, by our tests."], "caution": "Some of these results are doubtful; see the notes after them.", "values": {"sites": {"Na1": {"Vzz_1e21_V_per_m2": -0.46, "asymmetry": 0.29, "isotope": "23Na", "quadrupole_coupling_size_MHz": 1.17, "highest_NQR_line_MHz": 0.591}, "Na2": {"Vzz_1e21_V_per_m2": -0.71, "asymmetry": 0.77, "isotope": "23Na", "quadrupole_coupling_size_MHz": 1.79, "highest_NQR_line_MHz": 0.98}, "Ga": {"Vzz_1e21_V_per_m2": 0.64, "asymmetry": 0.98, "isotope": "69Ga", "quadrupole_coupling_size_MHz": 2.65, "highest_NQR_line_MHz": 1.53}, "F1": {"Vzz_1e21_V_per_m2": 8.02, "asymmetry": 0.1}, "F2": {"Vzz_1e21_V_per_m2": 8.18, "asymmetry": 0.11}, "F3": {"Vzz_1e21_V_per_m2": 8.04, "asymmetry": 0.13}}}, "structure": {"cell": {"a": 5.418, "b": 5.68, "c": 9.478, "beta": 124.32}, "sites": [["Na", "2a", 0, 0, 0], ["Na", "4e", 0.2255, 0.0613, 0.7449], ["Ga", "2d", 0.5, 0, 0.5], ["F", "4e", 0.1636, 0.1774, 0.4479], ["F", "4e", 0.2608, 0.7232, 0.4281], ["F", "4e", 0.3928, 0.0547, 0.2745]], "relaxed_in": "r²SCAN", "starting_structure": "a calculated one from the Open Quantum Materials Database"}, "ground_state": {"method": "r²SCAN", "program": "dft", "energy_above_hull_meV_per_atom": 0, "magnetic_order": "none"}, "notes_on_the_results": {"notes": ["By Löwdin's projections, Ga's p orbital along the axis of Vzz holds 0.38 electrons, and the two across it 0.38 each on average. These counts move charge from anions to cations, so they compare only between sites with like neighbours, and to about 0.03 electron. In our tests an imbalance of under 0.2 electron followed the gradient poorly.", "Where the asymmetry is near 1, Vzz's sign and axis say little."]}, "run_times": {"this_property": ["r²SCAN single point with electric field gradients (20 atoms, 160 k-points): 7 s on 16 vCPUs (AMD EPYC).", "r²SCAN single point (20 atoms, 160 k-points): 9 s on 16 vCPUs (AMD EPYC).", "Together these used 4.3 vCPU-minutes."]}}